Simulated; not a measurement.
{"formula": "Cs", "space_group": "Fm-3m", "property": "relaxed structure and ground state", "method": {"name": "r²SCAN", "program": "dft", "in_general": "The crystal is relaxed with density functional theory in a plane-wave PAW code, using r²SCAN, a meta-GGA functional, with spin. DFT starts from a learned potential's guess (PET-MAD or PET-OMat) where that lies near the starting structure, and from the starting structure too where the guess goes far. A few collinear magnetic orders are tried wherever a moment survives, and the relaxation keeps the starting symmetry unless such an order lowers it. All this is at 0 K, for perfectly ordered crystals, without zero-point energy, spin–orbit coupling, a Hubbard U or long-range dispersion forces."}, "values": {"volume_Å3_per_atom": 124.5, "density_g_per_cm3": 1.77, "formation_energy_eV_per_atom": 0.002, "cohesive_energy_eV_per_atom": 0.68, "band_gap_eV": 0.0, "magnetic_order": "none"}, "structure": {"cell": {"a": 7.926}, "sites": [["Cs", "4a", 0, 0, 0]], "relaxed_in": "r²SCAN", "starting_structure": "a calculated one from the Materials Project", "before_relaxation": {"space_group": "Fm-3m", "cell": {"a": 7.897}, "sites": [["Cs", "4a", 0, 0, 0]]}}, "notes_on_the_results": {"notes": ["Relaxed Cs: space group Fm-3m, 1 atom in the primitive cell, 124.50 Å³ per atom, 1.77 g/cm³", "Neighbours: Cs has 12 Cs at 5.60 Å [cuboctahedron].", "Formation energy: 0.002 eV per atom, from bcc Cs (space group Im-3m).", "Magnetism: no moments survive from a start with parallel spins.", "Band gap (r²SCAN): none, so it is a metal. The density of states at the Fermi level, averaged over about 0.1 eV, is 1.18 per eV per atom."]}, "run_times": {"this_calculation": ["r²SCAN single point (1 atom, 5×5×5 k-mesh, spin-polarised): 3 s on 4 vCPUs (AMD EPYC).", "r²SCAN relaxation, 2 runs (1 atom): 8 s (12×12×12 k-mesh, 4 steps) and 9 s (9×9×9 k-mesh, 5 steps) on 4 vCPUs (AMD EPYC).", "r²SCAN single point with band energies (1 atom, 7×7×7 k-mesh, bands at 72 k-points): 2 s on 4 vCPUs (AMD EPYC).", "Together these used 88 vCPU-seconds."]}}